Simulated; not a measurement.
{"formula": "Na2Ti4O9", "space_group": "C2/m", "property": "effective masses", "method": {"name": "r²SCAN without spin–orbit coupling or phonons, as the bare bands' conductivity masses, averaged over each edge's carriers at 300 K", "program": "The DFT code and BoltzTraP2 26.3.1", "known_error": "We have no test on bands as narrow as its holes', whose masses depend strongly on the functional, and whose real carriers often hop as small polarons, while in our tests the electrons' masses of 12 semiconductors were 8% off HSE06's."}, "notes": ["A carrier's mass is the harmonic mean over directions.", "The distance to the next band is the least at one k-point, among the states within 0.1 eV of the edge.", "A density-of-states mass gives the effective density of states at 300 K, and can lie under the conductivity mass where a band isn't parabolic.", "Values are capped at 50 mₑ. A heavier mass is only rough, and the interpolation's noise can make it far too light.", "Coordinates of k are in the reciprocal axes of the conventional cell.", "The remaining notes are on the crystal's structure and ground state.", "In a wide-gap oxide of Ti, V, Nb, Ta, Mo or W, the gap in r²SCAN is typically 0 to 15% below the measured edge of absorption, by our tests."], "values": {"electron_mass_mₑ": 2.8, "electron_masses_by_direction_mₑ": {"along b": 0.93, "at 13° from c": "over 50", "at 13° from the normal to the bc plane": "over 50"}, "electron_density_of_states_mass_mₑ": 5.8, "effective_density_of_conduction_states_at_300_K_per_cm3": 3.5e+20, "conduction_bottom_at": "zone-boundary point k = (1, 0, 0)", "distance_to_the_next_conduction_band_eV": 0.11, "hole_mass_mₑ": 29, "hole_masses_by_direction_mₑ": {"at 20° from the normal to the ab plane": 21, "at 20° from a": 29, "along b": 46}, "hole_density_of_states_mass_mₑ": 23, "effective_density_of_valence_states_at_300_K_per_cm3": 2.9e+21, "valence_top_at": "near k = (0.42, 0.14, −0.28)", "distance_to_the_next_valence_band_eV": 0.0}, "structure": {"cell": {"a": 17.257, "b": 3.709, "c": 12.065, "beta": 107.21}, "sites": [["Na", "4i", 0.0201, 0, 0.3551], ["Na", "4i", 0.0794, 0, 0.1096], ["Ti", "4i", 0.2546, 0, 0.8347], ["Ti", "4i", 0.3012, 0, 0.6048], ["Ti", "4i", 0.3472, 0, 0.3776], ["Ti", "4i", 0.3896, 0, 0.1371], ["O", "4i", 0.1428, 0, 0.8541], ["O", "4i", 0.186, 0, 0.6381], ["O", "4i", 0.2293, 0, 0.4221], ["O", "4i", 0.2705, 0, 0.2033], ["O", "4i", 0.3244, 0, 0.9729], ["O", "4i", 0.3427, 0, 0.7588], ["O", "4i", 0.3886, 0, 0.5429], ["O", "4i", 0.4307, 0, 0.3218], ["O", "4i", 0.4843, 0, 0.1215]], "relaxed_in": "r²SCAN", "starting_structure": "a calculated one from the Materials Cloud three-dimensional crystals database, as copied in the data set Massive Atomic Diversity"}, "ground_state": {"method": "r²SCAN", "program": "dft", "energy_above_hull_meV_per_atom": 28, "magnetic_order": "none"}, "notes_on_the_results": {"notes": ["Electrons, whose edge lies at the zone-boundary point k = (1, 0, 0): 0.93 mₑ along b, 250 at 13° from c and 630 at 13° from the normal to the bc plane, with a harmonic mean of 2.76. Their density-of-states mass, with all bands and valleys, is 5.83 mₑ. At the edge's own wavevector, the next band lies 0.17 eV higher. Among the states within 0.1 eV of the edge, that vertical distance falls to about 0.11 eV."]}, "run_times": {"this_property": ["r²SCAN single point with band energies, 5 runs (30 atoms, 36 k-points): from 18 s (bands at 43 k-points) to 37 s (bands at 272 k-points) on 16 vCPUs (AMD EPYC), summing to 2.5 min.", "r²SCAN single point with band energies (30 atoms, 36 k-points, bands at 1 k-point): 15 s on 4 vCPUs (AMD EPYC).", "BoltzTraP2, band interpolation and Boltzmann transport (30 atoms, 14 bands, 529 irreducible k-points): 5 s on 4 vCPUs (AMD EPYC).", "Together these used 42 vCPU-minutes."]}}